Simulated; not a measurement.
{"formula": "SrHg2O2Cl2", "space_group": "P2_1/c", "property": "doping limits", "method": {"name": "r²SCAN supercells of the charged native defects, at one k-point, corrected for their size, and set against HSE06's band edges", "program": "VASP 6.6.1, with our DFT code for the band edges and the permittivity, and pydefect 0.10.1 for the correction", "known_error": "Where two crystals' limits differed by 0.75 eV or more, the one with the lower value had reached the higher measured carrier density in 26 of 26 p-type pairs, mostly against three oxides, and 36 of 47 n-type ones, and in wide gaps the limits can be too hopeful by 0.7 eV or more."}, "notes": ["The limits are from vacancies of Sr, Hg, O and Cl; interstitial Sr, Hg, O and Cl; the antisites O on Sr, O on Hg, Cl on O, Cl on Sr, Cl on Hg, Sr on O, Sr on Cl, Hg on O, Hg on Cl and O on Cl. Net charges are in brackets, with any spin. With its electrons paired, each is taken at its usual charges, or, if it has none, at growing charges of both signs, up to one that is too great for it, and beyond 4 only as far as its ions' full charges lead. Unpaired electrons are tried where one of those states has a level for them. A listed state needn't be the defect's stable one anywhere in the gap, and at a high charge may include carriers that the host traps beside it. The supercell has 56 atoms, and its images lie 10.9 Å apart. There, at one mean-value k-point, away from Γ, VASP relaxed 173 defect structures with PBEsol, and then, with r²SCAN, each defect's best at each charge that it held. A relaxation stops, often at its first step in the second functional, once it is predicted to gain under 4 meV more in the first or 8 meV in the second, and that gain is counted. One that runs out of steps may have up to 50 meV left. The size correction (after Kumagai and Oba) uses a static permittivity of 9.7 to 10.9 by axis.", "A limit is the Fermi level at which the first of these native defects costs nothing, and says nothing of whether a dopant dissolves or is shallow. The growth may be as rich in Cl as the element is at 0 K, and isn't limited by the hot gas.", "The remaining notes are on the crystal's structure and ground state.", "The gap in r²SCAN is typically 20 to 30% too narrow, by our tests."], "caution": "Some of these results are doubtful; see the notes after them.", "values": {"host_band_gap_eV": 3.08, "p_type_limit_above_valence_band_eV": 1.5, "n_type_limit_below_conduction_band_eV": 0.04, "growth_for_these_limits": "the one that needs the least gas"}, "structure": {"cell": {"a": 8.297, "b": 7.103, "c": 11.597, "beta": 122.32}, "sites": [["Sr", "4e", 0.1523, 0.1236, 0.3752], ["Hg", "4e", 0.233, 0.5629, 0.6051], ["Hg", "4e", 0.397, 0.6696, 0.3658], ["O", "4e", 0.1522, 0.6827, 0.7288], ["O", "4e", 0.3266, 0.0767, 0.9972], ["Cl", "4e", 0.0924, 0.1777, 0.6273], ["Cl", "4e", 0.4572, 0.6024, 0.1137]], "relaxed_in": "r²SCAN", "starting_structure": "a calculated one from the Materials Project"}, "ground_state": {"method": "r²SCAN", "program": "our DFT code", "energy_above_hull_meV_per_atom": 0, "magnetic_order": "none"}, "notes_on_the_results": {"notes": ["Aligned by the mean electrostatic potential, HSE06's valence-band top lies 0.58 eV below r²SCAN's, and its conduction-band bottom 0.34 eV above r²SCAN's, whose gap is 2.16 eV with the supercell's settings. These values leave out spin–orbit coupling, which narrows the ground state's gap by 0.03 eV. The chemical potentials are bounded by the crystal's competing phases, calculated in our DFT code with r²SCAN at 0 K, and by O₂ at 1000 K and 1 bar, with free energies from CODATA and the NIST-JANAF tables. Any lower form of its own formula is ignored.", "p-type limit: 1.50 eV, counted from the valence-band top into the gap. With the Fermi level there, the Cl vacancy (+) costs nothing. This is with chemical potentials, counted from the elements at 0 K, of −5.72 eV for Sr, 0.00 eV for Hg, −0.95 eV for O and −1.42 eV for Cl, in equilibrium with elemental Hg, solid SrCl₂ from the Materials Project and solid HgCl from the Materials Project. By these energies the crystal can't form from O₂ at 1000 K and 1 bar (−1.10 eV for O), so the growth that needs the least of that gas is taken, whether or not it is the best. For p-type doping it is usually the worst.", "In that growth, with the Fermi level at the valence-band top, the formation energies, in the order in which the donors would pin it, are −1.50 eV for the Cl vacancy (+), −1.35 eV for Hg on Cl (+), −1.95 eV for the O vacancy (2+), −0.80 eV for Cl on O (+), −2.32 eV for Hg on Cl (3+), −1.51 eV for interstitial Hg (2+), −2.08 eV for Sr on Cl (3+), −1.16 eV for Hg on O (2+), −2.01 eV for Sr on O (4+), −0.88 eV for Hg on Cl (2+, spin 1/2), −1.14 eV for Hg on O (3+, spin 1/2), −0.91 eV for Sr on O (3+, spin 1/2), −0.52 eV for Sr on O (2+), −0.93 eV for Hg on O (4+), −0.46 eV for interstitial Sr (2+), −0.11 eV for Sr on Cl (2+, spin 1/2), 0.16 eV for interstitial Hg (+, spin 1/2), 2.12 eV for Cl on Hg (3+), 4.81 eV for O on Hg (4+, spin 1), 2.70 eV for O on Hg (2+), 3.11 eV for Cl on Hg (2+, spin 1/2), 5.06 eV for Cl on Sr (3+, spin 1), 1.69 eV for Sr on Cl (+), 1.70 eV for interstitial Cl (+), 1.80 eV for interstitial Sr (+, spin 1/2), 4.41 eV for O on Sr (2+), 4.51 eV for Cl on Sr (2+, spin 1/2), 2.79 eV for Cl on Hg (+), 2.84 eV for O on Hg (+, spin 1/2), 3.79 eV for Cl on Sr (+) and 4.51 eV for O on Sr (+, spin 1/2). Where a defect costs more at a greater charge, by these energies it never takes that charge with the Fermi level in the gap. Around the Cl vacancy (+), its 5 nearest Hg (at first 2.99 to 3.27 Å away) move by under 0.05 Å on average, its 2 nearest Sr (at first 3.02 to 3.18 Å away) move about 0.15 Å outwards, its nearest Cl (at first 3.40 Å away) moves about 0.4 Å inwards, and its 3 nearest O (at first 3.41 to 3.58 Å away) move about 0.05 Å inwards.", "n-type limit: 0.04 eV, counted from the conduction-band bottom into the gap. With the Fermi level there, the Hg vacancy (2−) costs nothing. The mean of this limit and that from DD-RSH-CAM's edge is too near zero to tell whether n-type doping is hindered. This is with chemical potentials, counted from the elements at 0 K, of −5.70 eV for Sr, 0.00 eV for Hg, −0.95 eV for O and −1.43 eV for Cl, in equilibrium with elemental Hg, solid SrCl₂ from the Materials Project and solid Sr₂HgO₂Cl₂ (structure by analogy). By these energies the crystal can't form from O₂ at 1000 K and 1 bar (−1.10 eV for O), so the growth that needs the least of that gas is taken, whether or not it is the best. For p-type doping it is usually the worst.", "In that growth, with the Fermi level at the conduction-band bottom, the formation energies, in the order in which the acceptors would pin it, are −0.08 eV for the Hg vacancy (2−), 0.60 eV for the Sr vacancy (2−), 0.52 eV for O on Cl (−), 1.08 eV for interstitial O (2−), 1.84 eV for Hg on Cl (3−), 2.75 eV for Hg on O (4−), 0.76 eV for the Cl vacancy (−), 1.54 eV for Cl on Hg (2−, spin 1/2), 1.55 eV for Hg on O (2−), 1.63 eV for O on Hg (2−), 1.72 eV for Hg on Cl (2−, spin 1/2), 2.71 eV for O on Sr (3−, spin 1/2), 2.74 eV for Cl on Hg (3−), 2.77 eV for Cl on Sr (3−), 4.81 eV for O on Sr (4−), 2.56 eV for O on Sr (2−), 1.33 eV for Hg on Cl (−), 2.69 eV for Sr on O (2−), 1.53 eV for the Hg vacancy (−, spin 1/2), 1.56 eV for interstitial Cl (−), 3.15 eV for Cl on Sr (2−, spin 1/2), 1.88 eV for interstitial O (−, spin 1/2), 1.96 eV for Cl on Hg (−), 2.03 eV for Hg on O (−, spin 1/2), 2.25 eV for O on Hg (−, spin 1/2), 2.48 eV for the Sr vacancy (−, spin 1/2), 2.97 eV for Sr on O (−, spin 1/2), 3.58 eV for Cl on Sr (−), 3.67 eV for Sr on Cl (−) and 3.92 eV for O on Sr (−, spin 1/2). Where a defect costs more at a greater charge, by these energies it never takes that charge with the Fermi level in the gap. For Sr on O (4−) and Sr on Cl (3−) there is only a rough estimate from PBEsol, by which each would pin the Fermi level later. Around the Hg vacancy (2−), one O atom nearby moves 1.2 Å away from the site, and then has 2 Hg at 2.02 to 2.34 Å and 2 Sr at 2.47 to 2.81 Å.", "HSE06 often falls short in a gap this wide. DD-RSH-CAM, a hybrid whose exact exchange follows the crystal's screening in r²SCAN, puts the band edges 4.3 eV apart, by our DFT code and without spin–orbit coupling. In oxides that is often 0.5 eV or more too wide. With its edges in place of HSE06's, the same defects would give a p-type limit of 2.31 eV and an n-type limit of 0.43 eV. In our tests on four oxides and nitrides, published n-type limits lay within about 0.2 eV of DD-RSH-CAM's, and three p-type ones between the two hybrids'.", "O on Sr (4+), O on Sr (3+), O on Hg (5+) and O on Hg (3+) are left out, since each doesn't hold that charge here, and takes electrons from the valence band or from distant atoms. O on Hg (4−), O on Hg (3−) and Hg on O (3−) are left out, since each doesn't hold that charge here, and gives electrons to the conduction band or to distant atoms. Whether a defect holds a charge was tested only in PBEsol or r²SCAN, so a state that is left out might be held with the Fermi level between r²SCAN's band edge and HSE06's. The n-type limit lies beyond r²SCAN's own band edge, so such a state could pin the Fermi level sooner. A hole or an electron in a wide orbital that is made of a band's own states is taken to move with that band's edge from r²SCAN to HSE06. The formation energies above include that change, which is 1.73 eV for O on Hg (4+, spin 1), 1.15 eV for Cl on Sr (3+, spin 1), 0.58 eV for Cl on Sr (2+, spin 1/2), 0.58 eV for Cl on Hg (2+, spin 1/2) and 0.34 eV for Hg on Cl (2−, spin 1/2)."]}, "run_times": {"this_property": ["Our DFT code, r²SCAN single point (28 atoms, 18 k-points): 21 s on 4 vCPUs (Intel Xeon).", "Our DFT code, HSE06 single point with band energies (28 atoms, 18 k-points, bands at 1 k-point): 3.6 min on 32 vCPUs (Intel Xeon).", "Our DFT code, r²SCAN single point with band energies (28 atoms, 36 k-points, bands at 4 k-points): 13 s on 16 vCPUs (AMD EPYC).", "Our DFT code, r²SCAN DFPT Γ-point phonons, permittivity and Born charges with their ground state (28 atoms, 36 k-points, further k-points of its own for the field's response): 4.4 min on 16 vCPUs (Intel Xeon).", "pydefect, finite-size charge corrections, 239 runs: 2 to 4 s each on 4 vCPUs, summing to 9.2 min.", "Our DFT code, r²SCAN DFPT permittivity and Born charges with their ground state (28 atoms, 36 k-points, further k-points of its own for the field's response): 58 s on 16 vCPUs (AMD EPYC 9R45).", "Our DFT code, RPA@r²SCAN dielectric matrix at one q-point with its ground state (28 atoms, 2 k-points, 2,409 empty bands, 100 eV screening cutoff): 2.4 min on 16 vCPUs (AMD EPYC).", "Our DFT code, DD-RSH-CAM single point (28 atoms, 18 k-points): 2.5 min on 32 vCPUs (Intel Xeon).", "Our DFT code, DD-RSH-CAM's screened stand-in single point with band energies (28 atoms, 18 k-points, bands at 1 k-point): 2.3 min on 32 vCPUs (AMD EPYC).", "Its runs, timed or not, include those on the perfect crystal, and any on an element, but not those behind its hull of competing phases."]}}